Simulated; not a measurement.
{"formula": "UPdSb2", "space_group": "P4/nmm", "property": "plasma frequency and Fermi velocity", "method": {"name": "r²SCAN", "program": "The DFT code and BoltzTraP2 26.3.1", "known_error": "In our tests on 28 metals, its plasma frequencies missed the measured ones by 13% in the median and were mostly too high, most of all in the magnets Fe and FeSn, at 1.7 and 2.6 times the measured."}, "notes": ["BoltzTraP2 interpolated the bands from 2220 irreducible k-points. The sums over the Fermi surface are at 300 K, without spin–orbit coupling. The plasma frequency is Drude's, unscreened. All electrons are taken to have one mean free path λ, which isn't calculated. Correlations that make electrons heavier are left out.", "In reality an actinide's 5f bands are much changed by spin–orbit coupling and by correlation, which are left out, so these figures are only a rough guide wherever those bands reach the Fermi level.", "These are the figures of the magnetic order that is given, and can change much with that order.", "The remaining notes are on the crystal's structure and ground state.", "A partly filled 5f shell has several states in r²SCAN, and a calculation can end in one that is up to 0.1 eV per atom above the lowest, with another gap and another ranking of the magnetic orders. In our tests, r²SCAN's volumes for metals with moments on uranium ran from 4% too small to 7% too large.", "DFT can miss strong correlation in the 5f bands of uranium, so the real states at the Fermi level may be quite different.", "r²SCAN can give a metal moments that are too large, or that the real one lacks, and can choose the wrong order."], "caution": "The crystal's structure or ground state is in some doubt; see the notes after the results.", "values": {"plasma_frequency_eV": 2.78, "rms_fermi_velocity_1e5_m_per_s": 3.56, "resistivity_times_mean_free_path_1e-16_ohm_m2": 24.3, "lowest_plasma_frequency_eV": 1.84, "highest_plasma_frequency_eV": 3.14, "resistivity_times_mean_free_path_along_best_axis_1e-16_ohm_m2": 19.8, "resistivity_times_mean_free_path_along_worst_axis_1e-16_ohm_m2": 45.1}, "structure": {"origin_choice": 2, "cell": {"a": 4.398, "c": 9.807}, "sites": [["U", "2c", 0.25, 0.25, 0.2477], ["Pd", "2a", 0.75, 0.25, 0], ["Sb", "2b", 0.75, 0.25, 0.5], ["Sb", "2c", 0.25, 0.25, 0.834]], "relaxed_in": "r²SCAN", "starting_structure": "a calculated one from the Materials Project"}, "ground_state": {"method": "r²SCAN", "program": "dft", "energy_above_hull_meV_per_atom": 0, "magnetic_order": "antiferromagnetic"}, "notes_on_the_results": {"notes": ["The plasma frequency is 3.14 eV in the ab plane and 1.84 along c, with a root mean square of 2.78. On their own k-mesh, these sums have 0.55 states per eV and atom at the Fermi level.", "The resistivity times λ is 19.8 × 10⁻¹⁶ Ω m² in the ab plane and 45.1 along c, with a harmonic mean of 24.3.", "The remaining notes are on the crystal's structure and ground state.", "The ground state's moments on uranium are the spins alone, without the orbital moments that spin–orbit coupling brings. The real moments on uranium, and their order, may be quite different, and in many such metals they vanish.", "A distortion to a lower symmetry strains the crystal by up to 1.1% and shifts atoms by up to 0.05 Å, which is averaged out in the structure that is given.", "Spin–orbit coupling takes the ground state's density of states at the Fermi level from 0.57 to 0.41 per eV per atom. So large a change may come from a sharp peak, and is then unreliable."]}, "run_times": {"this_property": ["r²SCAN single point with band energies, 9 runs (8 atoms, 486 k-points, spin-polarised): from 3.9 min (bands at 113 k-points) to 5.9 min (bands at 740 k-points) on 16 vCPUs (AMD EPYC), summing to 45 min.", "BoltzTraP2, band interpolation and Boltzmann transport, 4 runs (8 atoms, 12 bands): from 6 s (113 irreducible k-points) to 37 s (2,220 irreducible k-points) on 4 vCPUs (AMD EPYC), summing to 58 s.", "Together these used 12 vCPU-hours."]}}